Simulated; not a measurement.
{"formula": "LuGaO3", "space_group": "Pnma", "property": "electric field gradients and quadrupole couplings", "method": {"name": "r²SCAN", "program": "dft", "known_error": "In our tests on 74 crystals, 83 quadrupole couplings of various elements lay typically 10% from the measured ones, and within 25% four times in five, though small ones can be far off."}, "notes": ["The gradients are for atoms at rest. Vzz is the tensor's principal value of largest size. A coupling is the size of eQVzz/h, for the isotope's tabulated quadrupole moment Q (Stone, IAEA, INDC(NDS)-0833, 2021). A site's number counts its element's sites in the structure's order.", "Spin–orbit coupling is left out, which can move the gradients at and beside Lu. In our tests it moved some heavy elements' by next to nothing, and Bi's in Bi₂Se₃ by over half.", "The remaining notes are on the crystal's structure and ground state.", "Another structure of this formula, one from the Materials Project in space group P6_3cm, lies 22 meV per atom below the crystal.", "The gap in r²SCAN is typically 20 to 30% too narrow, by our tests."], "caution": "Some of these results are doubtful; see the notes after them.", "values": {"sites": {"Lu": {"Vzz_1e21_V_per_m2": -19.4, "asymmetry": 0.5, "isotope": "175Lu", "quadrupole_coupling_size_MHz": 1634, "highest_NQR_line_MHz": 341}, "Ga": {"Vzz_1e21_V_per_m2": 1.71, "asymmetry": 0.83, "Vzz_axis": "at 86° to its shortest bond (to O)", "isotope": "69Ga", "quadrupole_coupling_size_MHz": 7.06, "highest_NQR_line_MHz": 3.91}, "O1": {"Vzz_1e21_V_per_m2": 5.56, "asymmetry": 0.35, "isotope": "17O", "quadrupole_coupling_size_MHz": 3.44, "highest_NQR_line_MHz": 1.01}, "O2": {"Vzz_1e21_V_per_m2": 5.5, "asymmetry": 0.35, "isotope": "17O", "quadrupole_coupling_size_MHz": 3.4, "highest_NQR_line_MHz": 0.998}}}, "structure": {"cell": {"a": 5.498, "b": 7.494, "c": 5.176}, "sites": [["Lu", "4c", 0.0712, 0.25, 0.4793], ["Ga", "4a", 0, 0, 0], ["O", "4c", 0.4581, 0.25, 0.6173], ["O", "8d", 0.1938, 0.5594, 0.6911]], "relaxed_in": "r²SCAN", "starting_structure": "a calculated one from the Open Quantum Materials Database"}, "ground_state": {"method": "r²SCAN", "program": "dft", "energy_above_hull_meV_per_atom": 35, "magnetic_order": "none"}, "notes_on_the_results": {"notes": ["By Löwdin's projections, Ga's p orbital along the axis of Vzz holds 0.45 electrons, and the two across it 0.46 each on average. These counts move charge from anions to cations, so they compare only between sites with like neighbours, and to about 0.03 electron. In our tests an imbalance of under 0.2 electron followed the gradient poorly.", "Where the asymmetry is near 1, Vzz's sign and axis say little."]}, "run_times": {"this_property": ["r²SCAN single point with electric field gradients (20 atoms, 200 k-points): 33 s on 4 vCPUs (AMD EPYC).", "r²SCAN single point (20 atoms, 200 k-points): 46 s on 4 vCPUs (AMD EPYC).", "Together these used 5.3 vCPU-minutes."]}}